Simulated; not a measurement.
{"formula": "MgNiO2", "space_group": "P4/mmm", "property": "altermagnetism and spin splitting", "method": {"name": "r²SCAN+U (U = 2.4 eV on Ni)", "program": "dft", "known_error": "Its classing of a given order agreed with a second analysis for all 137 antiferromagnets in our tests, so it is as sure as the calculated order and structure."}, "notes": ["In the calculated order, spins are opposed in half of the Ni–Ni pairs at 2.96 Å and in all at 4.19 Å. The real crystal's pattern can be another.", "The remaining notes are on the crystal's structure and ground state.", "In our tests on oxides of divalent Mn or Ni, the gap in r²SCAN with a U was mostly too narrow, by up to 1.8 eV.", "r²SCAN+U can choose the wrong magnetic order, or give one to a crystal that really has none."], "structure": {"cell": {"a": 2.963, "c": 4.182}, "sites": [["Mg", "1a", 0, 0, 0], ["Ni", "1d", 0.5, 0.5, 0.5], ["O", "1b", 0, 0, 0.5], ["O", "1c", 0.5, 0.5, 0]], "relaxed_in": "r²SCAN+U (U = 2.4 eV on Ni)", "starting_structure": "a calculated one from the Open Quantum Materials Database"}, "values": {"is_altermagnet": false, "largest_spin_moment_within_a_sphere_μB": 1.65}, "ground_state": {"method": "r²SCAN+U", "program": "dft", "energy_above_hull_meV_per_atom": 0, "magnetic_order": "antiferromagnetic"}, "notes_on_the_results": {"notes": ["It isn't an altermagnet, since a translation takes one spin's atoms to the other's, which makes the two spins' bands the same at every k-point. None of the orders that were searched is one."]}}